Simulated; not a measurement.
{"formula": "SrAg4Ge2", "space_group": "Cmmm", "property": "optical response and colour of a metal", "method": {"name": "r²SCAN", "program": "dft", "known_error": "In our tests on 21 metals, its reflectance near 633 nm missed the measured one by 4 percentage points in the median, but by 19 to 28 in copper, TiN and AuAl₂, and in an earlier test by 38 in VN."}, "notes": ["The spectrum is that of independent particles, without local fields or spin–orbit coupling. The free electrons' damping isn't calculated, but taken as 0.1 eV. The transitions between bands are smeared by 0.1 eV, and their lifetimes, which would smooth peaks and dips, are left out.", "A reflectance is a flat surface's at normal incidence, and the colour is that of its mirror reflection in daylight. They and ε are means over polarisations. The film is free-standing and has that mean ε, and the sunlight is AM1.5G. The sphere is far smaller than the wavelength, and a value for a range is a mean over photon energy.", "r²SCAN puts the filled d bands of Ag too high, so any transitions from them begin too low, in a true metal by some tenths of an eV.", "The lowest plasmon is taken as the first energy at which ε₁ rises through zero with an ε₂ under 2, or under 5 if that zero is sharp. The strongest peak of energy loss can lie far higher. Over 8 eV ε₁ often grazes zero, so the plasmon can be many eV wide, and another zero could have counted. Its energy hasn't been tested against measurement."], "structure": {"cell": {"a": 4.442, "b": 14.436, "c": 4.447}, "sites": [["Sr", "2a", 0, 0, 0], ["Ag", "4i", 0, 0.3147, 0], ["Ag", "4j", 0, 0.1848, 0.5], ["Ge", "4j", 0, 0.4139, 0.5]], "relaxed_in": "r²SCAN", "starting_structure": "a calculated one from the Alexandria database"}, "values": {"unscreened_plasma_energy_of_free_electrons_eV": 5.71, "least_unscreened_plasma_energy_over_polarisations_eV": 4.94, "polarisation_of_plasmon_and_onset": "along b", "lowest_plasmon_eV": 11.54, "interband_onset_eV": null, "reflectance_percent": {"450 nm": 52, "550 nm": 54, "633 nm": 54, "650 nm": 56}, "permittivity_at_633_nm": {"ε1": -5.7, "ε2": 10}, "interband_ε2": {"0.5 eV": 36, "0.75 eV": 29, "1 eV": 26, "1.25 eV": 16, "1.5 eV": 14, "2 eV": 9.7, "3 eV": 7.4, "5 eV": 5.7}, "plasmonic_quality_−ε1/ε2_at_633_nm": 0.56, "colour_CIELAB": {"L*": 78, "a*": -1, "b*": 2, "C*": 2}, "sunlight_absorbed_by_an_opaque_piece_percent": 37, "daylight_through_a_10_nm_film_percent": 39, "width_of_hyperbolic_range_eV": 0.0, "absorption_of_a_small_sphere_in_water_um2_per_um3": {"400 to 700 nm": 23, "700 to 1350 nm": 7.7}, "mean_interband_ε2_from_800_to_2500_nm": 23}, "ground_state": {"method": "r²SCAN", "program": "dft", "energy_above_hull_meV_per_atom": 35, "magnetic_order": "none"}, "notes_on_the_results": {"notes": ["The free electrons' plasma energy is 5.71 eV (5.2 along a, 6.8 along b and 4.9 along c). The plasmon is given for light polarised along b, where the crystal conducts best. That polarisation's ε₁ first rises through zero at 7.72 eV, but with an ε₂ of 2.3 that is too damped to count as a plasmon. With such a loss a zero counts only if its width is under a fifth of its energy, and this one's width is more than that energy. The lowest zero that is sharp, or has little loss, is the plasmon at 11.54 eV.", "For light polarised along b, the ε₂ of the transitions between bands is already over 1 at 0.3 eV, the lowest energy that is looked at, so no onset is given. A clear window, in which it stays under 1 just above the plasmon, is looked for only where the plasmon lies under 5 eV.", "At 633 nm, by axis, ε is −0.07 + 8.7i along a, −17 + 10i along b and 0.42 + 11i along c. Depending on the polarisation, it reflects 40% along a, 80% along b and 43% along c, a contrast of 40 points.", "The absorption of a small sphere of it in water has no strong, clear peak between 0.5 and 5 eV, but rises to 92 μm² per μm³ by 5 eV. The sphere's plasmon needs ε₁ near −3.5 and a small ε₂.", "From 1.88 eV to 4.16 eV, ε₁ is negative for one polarisation and positive for another, and that is the widest of several such stretches. But to count as hyperbolic it has to be larger in size than ε₂ in both, and no such range is 0.05 eV wide. Within that stretch it comes nearest at 2.12 eV, where ε is 2.3 + 10i along a, −14 + 9.8i along b and 0.68 + 11i along c."]}, "run_times": {"this_property": ["r²SCAN single point with independent-particle optics (7 atoms, 400 k-points, 100-point k-mesh for the optics, 106 bands, k·p interpolation between the k-points): 74 s on 4 vCPUs (AMD EPYC)."]}}